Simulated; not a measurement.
{"formula": "Ba2GeSi", "space_group": "Amm2", "property": "Bader charges", "method": {"name": "r²SCAN, with Bader's analysis of the density", "program": "our DFT code", "known_error": "In our tests on over 100 crystals, our DFT code's and VASP's mean charges of an element differed by 0.01 e in the median, and by about 0.3 e at most, in perchlorates, where our DFT code's match a calculation with all the electrons."}, "notes": ["A Bader charge is not an oxidation state: in a salt it's usually smaller, and in an alloy it also counts how the atoms share the space.", "Our own script averages the atoms' charges, and gives any maximum of the density on a bond between two like atoms of a non-metal or metalloid to those atoms.", "Electrons between the atoms, as in an electride, count as an atom's unless the density has a maximum there."], "values": {"mean_charges_e": {"Ba": 1.12, "Ge": -1.15, "Si": -1.1}, "mean_basin_volumes_Å3": {"Ba": 31.0, "Ge": 34.1, "Si": 33.4}}, "structure": {"cell": {"a": 7.196, "b": 5.107, "c": 14.099}, "sites": [["Ba", "2a", 0, 0, 0], ["Ba", "2a", 0, 0, 0.2755], ["Ba", "2b", 0.5, 0, 0.1036], ["Ba", "2b", 0.5, 0, 0.8263], ["Ge", "4c", 0.3194, 0, 0.4671], ["Si", "4c", 0.1705, 0, 0.6349]], "relaxed_in": "r²SCAN", "starting_structure": "a calculated one from the Alexandria database"}, "ground_state": {"method": "r²SCAN", "program": "our DFT code", "energy_above_hull_meV_per_atom": 17, "magnetic_order": "none"}, "notes_on_the_results": {"notes": ["The remaining notes are on the crystal's structure and ground state.", "Another structure of this formula, one from OQMD in space group Amm2 too but with its atoms arranged differently, lies 10 meV per atom below the crystal."]}, "run_times": {"this_property": ["Our DFT code, r²SCAN single point with Bader charges (8 atoms, 360 k-points): 48 s on 4 vCPUs (Intel Xeon)."]}}